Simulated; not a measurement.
{"formula": "NaFeAuI5", "space_group": "C2/c", "property": "magnetocrystalline anisotropy and orbital moments", "method": {"name": "r²SCAN with spin–orbit coupling, in the projected form, by second variation", "program": "dft", "known_error": "On insulators with first-row d³ or high-spin d⁵ ions in our tests, it missed the measured anisotropy by up to 0.35 meV per magnetic atom. On eight of those in the DFT code, second variation missed by up to 0.13 meV, which was half of that crystal's measured value, and gave the wrong sign for one with a tiny anisotropy. r²SCAN has no unique form for spins that can tilt. On 60 random magnets with small cells, in the DFT code but with older PAW data and coarser k-meshes, the spin–orbit part in its multicollinear form, which we trust less, differed from the projected form's by a median of 21%, and had the other sign for 6. In the projected form, second variation came within 10% of self-consistent runs for 56 of the 58 of those that had both."}, "notes": ["With so heavy an element, second variation can be a third off a self-consistent result.", "None of the insulators with first-row d³ or high-spin d⁵ ions that we set against measurement had a measured anisotropy over 0.3 meV per magnetic atom. Where the calculated one was larger, PBE and r²SCAN have differed by as much as a factor of two or three.", "The anisotropy is for 0 K, and includes the dipolar energy. We haven't tested the orbital moments against measurements.", "An element's sites are numbered as they come in the structure.", "The remaining notes are on the crystal's structure and ground state.", "In our tests on five chlorides and bromides, the gap in r²SCAN with a U was up to 1.5 eV too narrow.", "r²SCAN+U+rVV10 can choose the wrong magnetic order, or give one to a crystal that really has none."], "structure": {"cell": {"a": 11.202, "b": 17.955, "c": 7.443, "beta": 123.15}, "sites": [["Na", "4e", 0, 0.4119, 0.25], ["Fe", "4e", 0, 0.646, 0.25], ["Au", "4a", 0, 0, 0], ["I", "4e", 0, 0.0998, 0.25], ["I", "8f", 0.1267, 0.2801, 0.6104], ["I", "8f", 0.1873, 0.4401, 0.0541]], "relaxed_in": "r²SCAN+U+rVV10 (U = 2.5 eV on Fe)", "starting_structure": "a calculated one from the Alexandria database"}, "values": {"anisotropy_constant_MJ_per_m3": 0.19, "anisotropy_energy_meV_per_magnetic_atom": 0.36, "easy_axis": "[1 0 0.70]", "hard_axis": "[0.07 0 1]", "direction_is_clear_of_the_known_error": true, "orbital_moments_μB": {"spins along [1 0 0.70]": {"Fe": 0.115, "I2": 0.033, "I3": 0.026}, "spins along b": {"Fe": 0.13, "I2": 0.035, "I3": 0.028}}}, "ground_state": {"method": "r²SCAN+U+rVV10", "program": "dft", "energy_above_hull_meV_per_atom": 93, "magnetic_order": "antiferromagnetic"}, "notes_on_the_results": {"notes": ["In the calculated order, spins are opposed in all of the Fe–Fe pairs at 6.03 Å and in all at 6.43 Å. The real crystal's pattern can be another.", "Spin–orbit coupling is added to the collinear state by second variation. In r²SCAN the spin moments within atomic spheres are Fe ±3.70, I2 ±0.13, I3 ±0.12 μB. This calculation leaves out the U, so its moments and gap differ from the ground state's. Without spin–orbit coupling, and on a rough k-mesh, the gap is about 1.1 eV.", "The easiest direction is [1 0 0.70]. Spins along b cost 0.362 meV per magnetic atom more, and along [0.07 0 1], the hardest, 0.703. The barrier between the first two is K = 0.185 MJ/m³, to within about 0.005 from the k-points and their smearing.", "In meV per magnetic atom, the energy along b less that along [1 0 0.70] is made of +0.358 from spin–orbit coupling in second variation and +0.004 from the dipolar fields between the atoms (without a sample's shape). Half the change in each element's spin–orbit energy is Na +0.000, Fe −0.321, Au −0.109, I +0.767. That splits what two elements cause together equally between them, and would add up to the first part if second order were exact.", "Orbital moments are means over a site's atoms, projected on orthogonalised (Löwdin) atomic orbitals, in second variation, and positive where parallel to the atom's spin.", "The dipolar part is summed over the spin density of the run without spin–orbit coupling. It leaves out each atom's field on itself, taking an atom to be all the points that lie nearest to it.", "In its projected form, r²SCAN sees the spin density only along the direction that is being tested, so a tilt of the spins away from that direction has no exchange field.", "The finest k-mesh has 128 points, with a smearing of 0.05 eV. The directions are compared by their free energies at that smearing. The PAW data and the cutoff, of 561 eV, are the defaults of the DFT code."]}, "run_times": {"this_property": ["r²SCAN single point (16 atoms, 16 k-points, spin-polarised): 53 s on 8 vCPUs (Intel Xeon).", "NumPy and SciPy, dipolar sum over the spin density: 27 s on 8 vCPUs (Intel Xeon).", "r²SCAN single point with force-theorem magnetic anisotropy, continued from the converged state, 2 runs (16 atoms, 16 k-points, spin-polarised): 2.5 min and 8.4 min (128-point k-mesh for the non-self-consistent bands) on 8 vCPUs (Intel Xeon).", "Together these used 98 vCPU-minutes."]}}